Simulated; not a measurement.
{"series": "Adatoms on Mo(110) with Ru in a quarter of its top layer", "what_changes": "the adatom", "about": "These values are gathered from the members' own records, and the series may have further members that aren't given here. A pair of members is compared in the methods that have both. The methods disagree on it if two put it in opposite orders, each by more than any stated margin, and it's otherwise too close to tell if one is within that margin. Signs are counted likewise. A percentage is null where the mean size is within the margin. Agreement between methods doesn't show that they're right.", "quantities": [{"quantity": "barrier for hopping, in the easiest direction, in eV", "methods_and_checks": ["Plane-wave PAW in the DFT code. Sites and paths were searched on a learned potential that was corrected to each member's first method, and were converged in every semilocal one, while any hybrid's values are single points. A barrier for hopping is the highest saddle on the lowest route that was found from the adatom's lowest site to a copy of it, less that site's energy. On flat faces, mostly of metals, r²SCAN+rVV10's barriers have a median error of 26% against 87 measurements, which misses our mark of 20%. No strained, capped, alloyed or partly covered metal was among them."], "members": [{"member": "Co", "note": "Its own record lists a doubt.", "r²SCAN+rVV10": 0.583, "PBEsol": 0.607, "RPBE": 0.51}, {"member": "Cu", "r²SCAN+rVV10": 0.395, "PBEsol": 0.392, "RPBE": 0.29}, {"member": "Mo", "r²SCAN+rVV10": 0.918, "PBEsol": 0.965, "RPBE": 0.841}, {"member": "Ru", "r²SCAN+rVV10": 0.882, "PBEsol": 0.884, "RPBE": 0.815}, {"member": "W", "r²SCAN+rVV10": 1.179, "PBEsol": 1.214, "RPBE": 1.082}], "agreement": {"margin": 0.02, "all methods": {"on_each_member's_sign": {"agree": 5, "disagree": 0}, "on_each_pair's_order": {"agree": 10, "disagree": 0}}, "PBEsol against r²SCAN+rVV10": {"on_each_member's_sign": {"agree": 5, "disagree": 0}, "on_each_pair's_order": {"agree": 10, "disagree": 0}, "mean_difference": 0.021, "mean_absolute_difference_as_percent_of_the_mean_size": 2.8, "mean_absolute_difference_in_changes_between_members_as_percent_of_their_mean_size": 7.0}, "RPBE against r²SCAN+rVV10": {"on_each_member's_sign": {"agree": 5, "disagree": 0}, "on_each_pair's_order": {"agree": 10, "disagree": 0}, "mean_difference": -0.0838, "mean_absolute_difference_as_percent_of_the_mean_size": 10.6, "mean_absolute_difference_in_changes_between_members_as_percent_of_their_mean_size": 5.3}}}, {"quantity": "adsorption energy, in eV", "methods_and_checks": ["Plane-wave PAW in the DFT code. Sites and paths were searched on a learned potential that was corrected to each member's first method, and were converged in every semilocal one, while any hybrid's values are single points. An adsorption energy is from the clean slab and the free atom, and is negative where the atom binds. Against 26 measured adsorption energies of metal atoms, nearly all on metals, r²SCAN+rVV10's median error is 26% (0.53 eV; always guessing the measured median gives 15%), and it binds too strongly in 21. That misses our mark of 10%."], "members": [{"member": "Co", "note": "Its own record lists a doubt.", "r²SCAN+rVV10": -4.302, "PBEsol": -5.201, "RPBE": -3.915}, {"member": "Cu", "r²SCAN+rVV10": -3.811, "PBEsol": -3.787, "RPBE": -2.959}, {"member": "Mo", "r²SCAN+rVV10": -4.988, "PBEsol": -6.097, "RPBE": -4.8}, {"member": "Ru", "r²SCAN+rVV10": -6.242, "PBEsol": -7.21, "RPBE": -5.774}, {"member": "W", "r²SCAN+rVV10": -6.745, "PBEsol": -7.621, "RPBE": -6.285}], "agreement": {"margin": 0.02, "all methods": {"on_each_member's_sign": {"agree": 5, "disagree": 0}, "on_each_pair's_order": {"agree": 10, "disagree": 0}}, "PBEsol against r²SCAN+rVV10": {"on_each_member's_sign": {"agree": 5, "disagree": 0}, "on_each_pair's_order": {"agree": 10, "disagree": 0}, "mean_difference": -0.766, "mean_absolute_difference_as_percent_of_the_mean_size": 14.9, "mean_absolute_difference_in_changes_between_members_as_percent_of_their_mean_size": 30.2}, "RPBE against r²SCAN+rVV10": {"on_each_member's_sign": {"agree": 5, "disagree": 0}, "on_each_pair's_order": {"agree": 10, "disagree": 0}, "mean_difference": 0.471, "mean_absolute_difference_as_percent_of_the_mean_size": 9.0, "mean_absolute_difference_in_changes_between_members_as_percent_of_their_mean_size": 18.0}}}]}